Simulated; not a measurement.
{"formula": "ZrTiNb14", "space_group": "Cmmm", "property": "optical response and colour of a metal", "method": {"name": "r²SCAN", "program": "dft", "known_error": "In our tests on 21 metals, its reflectance near 633 nm missed the measured one by 4 percentage points in the median, but by 19 to 28 in copper, TiN and AuAl₂, and in an earlier test by 38 in VN."}, "notes": ["The spectrum is that of independent particles, without local fields or spin–orbit coupling. The free electrons' damping isn't calculated, but taken as 0.1 eV. The transitions between bands are smeared by 0.1 eV, and their lifetimes, which would smooth peaks and dips, are left out.", "A reflectance is a flat surface's at normal incidence, and the colour is that of its mirror reflection in daylight. They and ε are means over polarisations. The film is free-standing and has that mean ε, and the sunlight is AM1.5G. The sphere is far smaller than the wavelength, and a value for a range is a mean over photon energy.", "The lowest plasmon is taken as the first energy at which ε₁ rises through zero with an ε₂ under 2, or under 5 if that zero is sharp. The strongest peak of energy loss can lie far higher. Over 8 eV ε₁ often grazes zero, so the plasmon can be many eV wide, and another zero could have counted. Its energy hasn't been tested against measurement."], "values": {"unscreened_plasma_energy_of_free_electrons_eV": 6.13, "least_unscreened_plasma_energy_over_polarisations_eV": 5.32, "polarisation_of_plasmon_and_onset": "along a", "lowest_plasmon_eV": 10.53, "interband_onset_eV": null, "reflectance_percent": {"450 nm": 54, "550 nm": 53, "633 nm": 57, "650 nm": 58}, "permittivity_at_633_nm": {"ε1": -4.6, "ε2": 16}, "interband_ε2": {"0.5 eV": 125, "0.75 eV": 50, "1 eV": 25, "1.25 eV": 19, "1.5 eV": 16, "2 eV": 16, "3 eV": 18, "5 eV": 17}, "plasmonic_quality_−ε1/ε2_at_633_nm": 0.29, "colour_CIELAB": {"L*": 78, "a*": 2, "b*": 0, "C*": 2}, "sunlight_absorbed_by_an_opaque_piece_percent": 30, "daylight_through_a_10_nm_film_percent": 25, "width_of_hyperbolic_range_eV": 0.0, "absorption_of_a_small_sphere_in_water_um2_per_um3": {"400 to 700 nm": 14, "700 to 1350 nm": 3.6}, "mean_interband_ε2_from_800_to_2500_nm": 39}, "structure": {"cell": {"a": 6.638, "b": 9.48, "c": 9.271}, "sites": [["Zr", "2a", 0, 0, 0], ["Ti", "2b", 0.5, 0, 0], ["Nb", "2c", 0.5, 0, 0.5], ["Nb", "2d", 0, 0, 0.5], ["Nb", "4e", 0.25, 0.25, 0], ["Nb", "4f", 0.25, 0.25, 0.5], ["Nb", "8n", 0, 0.2516, 0.247], ["Nb", "8o", 0.2528, 0, 0.2597]], "relaxed_in": "r²SCAN", "starting_structure": "a calculated one from the Alexandria database"}, "ground_state": {"method": "r²SCAN", "program": "dft", "energy_above_hull_meV_per_atom": 34, "magnetic_order": "none"}, "notes_on_the_results": {"notes": ["The free electrons' plasma energy is 6.13 eV (7.1 along a, 5.8 along b and 5.3 along c). The plasmon is given for light polarised along a, where the crystal conducts best. That polarisation's ε₁ first rises through zero at 3.71 eV, but with an ε₂ of 15 that is too damped to count as a plasmon. The lowest zero that is sharp, or has little loss, is the plasmon at 10.53 eV.", "Up to 8 eV, the mean ε₂ of the transitions between bands has local peaks of 19 at 2.6 eV and 23 at 4.6 eV. For light polarised along a, the ε₂ of the transitions between bands is already over 1 at 0.3 eV, the lowest energy that is looked at, so no onset is given. A clear window, in which it stays under 1 just above the plasmon, is looked for only where the plasmon lies under 5 eV.", "At 633 nm, depending on the polarisation, it reflects 55% along a, 58% along b and 56% along c, a contrast of 3 points.", "The absorption of a small sphere of it in water has no strong, clear peak between 0.5 and 5 eV. The sphere's plasmon needs ε₁ near −3.5 and a small ε₂.", "From 2.40 eV to 2.50 eV, ε₁ is negative for one polarisation and positive for another, and that is the widest of several such stretches. But to count as hyperbolic it has to be larger in size than ε₂ in both, and no such range is 0.05 eV wide. Within that stretch it comes nearest at 2.44 eV, where ε is −0.74 + 19i along a, 0.19 + 18i along b and −0.36 + 20i along c."]}, "run_times": {"this_property": ["r²SCAN single point with independent-particle optics (16 atoms, 240 k-points, 120-point k-mesh for the optics, 274 bands, k·p interpolation between the k-points): 92 s on 16 vCPUs (Intel Xeon)."]}}